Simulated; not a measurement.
{"formula": "K2Na4Be2O5", "space_group": "P4_2/mnm", "property": "point defect", "of": {"defect": "Mg on Na's site", "site": ["Na", "4e", 0, 0, 0.2256]}, "method": {"name": "DD-RSH-CAM supercell at one k-point, with the atoms held where r²SCAN left them after a search in PBEsol, and corrected for its size", "program": "VASP 6.6.1, with our DFT code for the band gap and the permittivities, and pydefect 0.10.1 for the correction", "known_error": "Seventeen donors' levels were 0.19 eV from measured ones on average, but the six deeper than 0.1 eV were 0.4 off and the worst 1.7."}, "notes": ["Charges from +1 to −1 were calculated, in a supercell of 104 atoms whose images lie 11.8 Å apart. There, at one mean-value k-point, away from Γ, VASP relaxed eleven defect structures with PBEsol, and then, with r²SCAN, the best at each charge that the defect held. A relaxation stops, often at its first step in the second functional, once it is predicted to gain under 4 meV more in the first or 8 meV in the second, and that gain is counted. One that runs out of steps may have up to 50 meV left. The size correction (after Kumagai and Oba) uses a static permittivity of 6.4 to 7.3 by axis. Of two sites it is on the one that is lowest at a charge of +1, by 0.03 eV in PBEsol. Its other charges were started only there, and on another site its levels may differ.", "Only the nearest neighbours are listed, so longer bonds may be left out.", "The remaining notes are on the crystal's structure and ground state.", "The gap in r²SCAN is typically 20 to 30% too narrow, by our tests."], "caution": "Some of these results are doubtful; see the notes after them.", "structure": {"cell": {"a": 5.923, "c": 9.948}, "sites": [["K", "4f", 0.32, 0.32, 0], ["Na", "4d", 0, 0.5, 0.25], ["Na", "4e", 0, 0, 0.2256], ["Be", "4g", 0.1873, 0.8127, 0], ["O", "2a", 0, 0, 0], ["O", "8j", 0.2257, 0.2257, 0.3619]], "relaxed_in": "r²SCAN", "starting_structure": "a calculated one from the Materials Project"}, "values": {"host_band_gap_eV": 6.62, "stable_charges": [1, 0], "further_charges_may_be_stable": true, "transition_levels": [{"charges": "+1/0", "above_valence_band_eV": 6.48, "below_conduction_band_eV": 0.14, "kind": "shallow donor"}]}, "ground_state": {"method": "r²SCAN", "program": "our DFT code", "energy_above_hull_meV_per_atom": 0, "magnetic_order": "none"}, "notes_on_the_results": {"notes": ["VASP then ran DD-RSH-CAM on two of the defect's structures and on the perfect cell, with the atoms held. Those are the states that were stable in r²SCAN or might become so, and the hybrid hasn't tested any other charge. The valence-band top is the perfect cell's highest level, moved by r²SCAN's step from its k-point to the true top, and the gap of 6.6 eV is DD-RSH-CAM's by our DFT code. DD-RSH-CAM's share of exact exchange falls from 100% at short range to 38% at long range, which is the inverse of the crystal's electronic permittivity, and is half way between at 0.4 Å.", "As the Fermi level rises through the gap, the defect's charge goes from +1 to 0. (+1/0) is shallow: no deeper state of its electron was found, and a hydrogen-like model with a calculated band mass of 0.45 free-electron masses binds it by roughly 0.14 eV. No negative state was found to be stable in the gap.", "Counting from the valence-band top, the study from r²SCAN's energies, in HSE06's gap of 4.1 eV, has (+1/0) shallow, about 0.14 eV from the conduction-band bottom by a hydrogen-like model.", "At a charge of +1, it has 5 O at 2.07 to 2.23 Å, where Na had 5 O at 2.24 to 2.46 Å.", "In DD-RSH-CAM some of the charge is in a band at a charge of 0, so that state is left out.", "At a charge of −1 the extra electrons spread widely from each of the search's usual starting structures that settled in PBEsol, whose conduction band lies too low. So four distorted starting structures were relaxed again at a k-point where that band lies 0.67 eV higher. None gave a settled structure with those electrons localised in the gap. A DX centre isn't ruled out.", "These further numbers aren't settled. A state at a charge of 0 isn't counted, since some of the charge is in a band. If it is counted, then by DD-RSH-CAM's own states, at +1 and 0, (+1/0) lies 0.48 eV below the conduction-band bottom. The energy of so spread an electron depends on the cell. At its one k-point, the perfect crystal's lowest empty level lies 0.41 eV above the conduction-band bottom, and the electron gains up to 0.60 eV by exchange with itself.", "A shallow level's depth isn't the hybrid's own, since the model takes its mass and permittivity from the study in r²SCAN. In our tests on nine oxides of Zn, Cd or main-group metals, DD-RSH-CAM's gap was always wider than the measured one, by 0.7 eV on average. So this gap may be too wide, and levels may lie nearer one edge or both than is given."]}, "run_times": {"this_property": ["Our DFT code, r²SCAN DFPT permittivity and Born charges with their ground state (26 atoms, 36 k-points, further k-points of its own for the field's response): 15 s on 16 vCPUs (AMD EPYC).", "Our DFT code, RPA@r²SCAN dielectric matrix at one q-point with its ground state (26 atoms, 2 k-points, 1,456 empty bands, 150 eV screening cutoff): 33 s on 16 vCPUs (AMD EPYC).", "Our DFT code, DD-RSH-CAM single point (26 atoms, 18 k-points): 57 s on 16 vCPUs (AMD EPYC).", "Our DFT code, DD-RSH-CAM's screened stand-in single point with band energies (26 atoms, 18 k-points, bands at 1 k-point): 47 s on 16 vCPUs (AMD EPYC).", "Our DFT code, r²SCAN single point (26 atoms, 36 k-points): 16 s on 4 vCPUs (Intel Xeon).", "Our DFT code, HSE06 single point with band energies (26 atoms, 18 k-points, bands at 1 k-point): 33 s on 16 vCPUs (AMD EPYC).", "Our DFT code, r²SCAN single point with band energies (26 atoms, 75 k-points, bands at 4 k-points): 12 s on 4 vCPUs (Intel Xeon).", "Our DFT code, r²SCAN DFPT Γ-point phonons, permittivity and Born charges with their ground state (26 atoms, 36 k-points, further k-points of its own for the field's response): 37 s on 16 vCPUs (AMD EPYC).", "pydefect, finite-size charge corrections, 11 runs: 2 to 3 s each on 4 vCPUs (AMD EPYC), summing to 30 s.", "Its runs, timed or not, include those on the perfect crystal, and the semilocal search for the defect's structures."]}}